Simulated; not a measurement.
{"formula": "Ba2AuP", "space_group": "Fm-3m", "property": "band gap under pressure", "method": {"name": "r²SCAN+rVV10, from cells of slightly less and more volume with the shape and atoms relaxed, at 0 K", "program": "dft", "known_error": "In our tests of r²SCAN on nine mostly stiff crystals without moments, the gap's dE/d ln V was on average 1.0 eV from the measured one and its dE/dP 7 meV per GPa, though a soft crystal's error per GPa can be many times that."}, "notes": ["The slopes leave out spin–orbit coupling, which can change them."], "caution": "Some of these results are doubtful; see the notes after them.", "values": {"gap_slope_with_pressure_meV_per_GPa": 2.6, "gap_slope_with_log_volume_eV": -0.11, "least_direct_gap_slope_with_log_volume_eV": 0.24, "hydrostatic_bulk_modulus_GPa": 43.8}, "structure": {"cell": {"a": 7.822}, "sites": [["Ba", "8c", 0.25, 0.25, 0.25], ["Au", "4a", 0, 0, 0], ["P", "4b", 0.5, 0.5, 0.5]], "relaxed_in": "r²SCAN+rVV10", "starting_structure": "a calculated one from the Alexandria database"}, "ground_state": {"method": "r²SCAN+rVV10", "program": "dft", "energy_above_hull_meV_per_atom": 33, "band_gap_eV": 0.87, "band_gap_with_spin_orbit_eV": 0.81, "magnetic_order": "none"}, "notes_on_the_results": {"notes": ["With 2% less and more volume (steps of 0.02 in ln V), and the shape and atoms relaxed, the pressure changes by +0.91 and −0.84 GPa, which is a bulk modulus of 43.8 GPa.", "The r²SCAN+rVV10 gap changes by +6 meV when squeezed and by +1 meV when stretched, so dE/d ln V is −0.11 eV and dE/dP is 2.6 meV per GPa. The two sides differ, so that slope is rough.", "The least direct gap changes by −2 meV when squeezed and by +7 meV when stretched, so its dE/d ln V is 0.24 eV and its dE/dP is −5.4 meV per GPa. The two sides differ, so that slope is rough.", "A slope of under 1 eV in the volume is within the method's error, so even its sign is unsure.", "The remaining notes are on the crystal's structure and ground state.", "An estimate puts this formula's other structure higher. It rests on a stored DFT result in the DFT code's r²SCAN, shifted by a fit to the scale of the DFT code's r²SCAN+rVV10. Only the shift depends on a structure that a learned potential relaxed.", "At its size, the gap in r²SCAN+rVV10 is typically 20 to 40% too narrow, by our tests, and can be under half the real one."]}, "run_times": {"this_property": ["r²SCAN+rVV10 relaxation in a fixed cell, 3 runs (4 atoms, 7×7×7 k-mesh, 1 step): 7 to 8 s each on 4 vCPUs (AMD EPYC), summing to 23 s.", "r²SCAN+rVV10 single point with band energies, 3 runs (4 atoms, bands at 24 k-points): from 6 s (5×5×5 k-mesh) to 6 s (4×4×4 k-mesh) on 4 vCPUs (AMD EPYC), summing to 18 s.", "Together these used 2.7 vCPU-minutes."]}}